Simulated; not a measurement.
{"formula": "SrCr10O15", "space_group": "Cmce", "property": "Bader charges", "method": {"name": "r²SCAN+U (U = 1 eV on Cr), with Bader's analysis of the density", "program": "our DFT code", "known_error": "In our tests on over 100 crystals, our DFT code's and VASP's mean charges of an element differed by 0.01 e in the median, and by about 0.3 e at most, in perchlorates, where our DFT code's match a calculation with all the electrons."}, "notes": ["Sites are numbered by element in the order of the structure's list, and are given only where an element's atoms differ by 0.05 e or more.", "A range is over the atoms of one site, which the magnetic order or its distortion makes unlike.", "A Bader charge is not an oxidation state: in a salt it's usually smaller, and in an alloy it also counts how the atoms share the space.", "Our own script averages the atoms' charges, and gives any maximum of the density on a bond between two like atoms of a non-metal or metalloid to those atoms.", "The remaining notes are on the crystal's structure and ground state.", "In our tests on oxides, the gap in r²SCAN with a U missed measured ones by 0.5 eV on average, and was about as often too wide as too narrow.", "r²SCAN+U can choose the wrong magnetic order, or give one to a crystal that really has none."], "caution": "The crystal's structure or ground state is in some doubt; see the notes after the results.", "structure": {"cell": {"a": 11.47, "b": 10.147, "c": 9.369}, "sites": [["Sr", "4a", 0, 0, 0], ["Cr", "8f", 0, 0.1844, 0.3655], ["Cr", "16g", 0.1262, 0.0824, 0.6444], ["Cr", "16g", 0.2452, 0.1644, 0.1161], ["O", "4b", 0.5, 0, 0], ["O", "8d", 0.2533, 0, 0], ["O", "8e", 0.25, 0.3166, 0.25], ["O", "8f", 0, 0.1409, 0.7666], ["O", "16g", 0.1284, 0.2365, 0.5055], ["O", "16g", 0.1299, 0.0922, 0.2562]], "relaxed_in": "r²SCAN+U (U = 1 eV on Cr)", "starting_structure": "a measured one from the Crystallography Open Database"}, "values": {"mean_charges_e": {"Sr": 1.7, "Cr": 1.77, "O": -1.29}, "charges_of_unlike_sites_e": {"Cr1": 1.72, "Cr2": {"from": 1.69, "to": 1.82}, "Cr3": 1.8, "O1": -1.34, "O2": -1.33, "O3": -1.25, "O4": -1.28, "O5": -1.29, "O6": -1.29}, "mean_basin_volumes_Å3": {"Sr": 17.7, "Cr": 7.9, "O": 11.7}}, "ground_state": {"method": "r²SCAN+U", "program": "our DFT code", "energy_above_hull_meV_per_atom": 65, "magnetic_order": "antiferromagnetic"}, "notes_on_the_results": {"notes": ["The remaining notes are on the crystal's structure and ground state.", "The lowest calculated mixture of competing phases rests on the fitted energy of Cr, with which that metal's compounds are usually off by 0.1 eV for each of its atoms, and seldom by over 0.3. Alloys and other metal-rich compounds of Cr are left out in r²SCAN+U, and one of them might lower the mixture.", "In its magnetic order, a distortion strains the crystal by up to 0.4% and shifts atoms by up to 0.06 Å, which is averaged out in the structure that is given."]}, "run_times": {"this_property": ["Our DFT code, r²SCAN+U single point with Bader charges (104 atoms, 96 k-points, spin-polarised): 9.8 min on 32 vCPUs (Intel Xeon)."]}}